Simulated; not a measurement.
{"formula": "Pd12Pt3Al", "space_group": "P4/mmm", "property": "orbital make-up of the electronic states", "method": {"name": "r²SCAN, with Löwdin's projections of the states", "program": "our DFT code", "known_error": "In our tests on 61 crystals, our DFT code and VASP agreed within 0.05 eV on a centre and 1 point on a share nine times in ten, but another choice of orbitals often changes a share by 10 to 60% of itself, and typically moves a centre by 0.1 eV, or by 0.3 for an early metal's d and 0.7 for a metal's p."}, "notes": ["Our DFT code projects the states on free atoms' orbitals, made orthogonal by Löwdin's method, and our own script averages over energy, so counts and shares are approximate.", "A shell's centre is the mean energy of the middle 80% of its filled states, over all its element's atoms, and its marks are the means around their 10% and 90% points. Its count includes its share of the bonds, so a formally empty shell has one too.", "Energies are from the Fermi level, and states are counted down to −12 eV, or −17 for Al 3p. A shell may have gaps between its marks, so its centre is a mean and needn't be a level. Weight in a distant band can pull a mark far out, and the centre too.", "Densities of states are of both spins, and are converged to about 5%, except beside narrow peaks and in dips. Those at the Fermi level are averaged over about 0.1 eV, so beside a steep edge they take in its tail.", "The rest of the states lies in shells that aren't named, such as most elements' outer s, or in no orbital, as between the atoms. Most metals' empty p shells aren't projected on, so their neighbours' counts and shares take in part of that weight.", "These states are calculated without spin–orbit coupling, which would split Pt 5d."], "caution": "The crystal's structure or ground state is in some doubt; see the notes after the results.", "values": {"filled_shells": {"Pd 4d": {"electrons_per_atom": 9.3, "centre_eV": -2.71, "lower_mark_eV": -4.9, "upper_mark_eV": -0.6}, "Pt 5d": {"electrons_per_atom": 9.0, "centre_eV": -2.92, "lower_mark_eV": -5.1, "upper_mark_eV": -0.5}, "Al 3p": {"electrons_per_atom": 1.9, "centre_eV": -3.96, "lower_mark_eV": -5.9, "upper_mark_eV": -1.3}}, "states_at_the_fermi_level_per_eV_per_atom": 1.4, "mean_states_per_eV_per_atom_in_ranges_from_the_fermi_level": {"−1.5 to 0 eV": 1.58, "−0.3 to 0 eV": 1.72, "0 to 0.3 eV": 0.99, "0 to 1.5 eV": 0.44}, "shares_at_the_fermi_level_percent": {"Pd 4d": 73, "Pt 5d": 22, "Al 3p": 1, "the rest": 5}, "states_at_the_fermi_level_per_eV_per_atom_of_its_element": {"Pd 4d": 1.36, "Pt 5d": 1.65, "Al 3p": 0.15}}, "structure": {"cell": {"a": 3.903, "c": 15.61}, "sites": [["Pd", "1a", 0, 0, 0], ["Pd", "1b", 0, 0, 0.5], ["Pd", "2g", 0, 0, 0.2533], ["Pd", "4i", 0, 0.5, 0.1255], ["Pd", "4i", 0, 0.5, 0.3799], ["Pt", "1c", 0.5, 0.5, 0], ["Pt", "2h", 0.5, 0.5, 0.2504], ["Al", "1d", 0.5, 0.5, 0.5]], "relaxed_in": "r²SCAN", "starting_structure": "a calculated one from the Alexandria database"}, "ground_state": {"method": "r²SCAN", "program": "our DFT code", "energy_above_hull_meV_per_atom": 18, "magnetic_order": "ferromagnetic", "kind_of_order_is_decided_in_this_method": false}, "notes_on_the_results": {"notes": ["Within 1.5 eV of the Fermi level the density of states, per eV and atom and averaged over about 0.1 eV, is highest (1.85) at −0.25 eV. Within 1.5 eV of the Fermi level it is lowest (0.20) at +0.80 eV.", "The remaining notes are on the crystal's structure and ground state.", "The magnetic order is undecided, since the lowest states are too close to rank with confidence. DFT often gives a metal weak moments that the real one lacks, so this one's may not be real.", "The moments vanish in a run with spin–orbit coupling, so the magnetic order that is given may exist only without it."]}, "run_times": {"this_property": ["Our DFT code, r²SCAN single point with density of states, 2 runs (16 atoms, 1,445-point k-mesh for the density of states, spin-polarised): 50 s (243 k-points) and 4.0 min (784 k-points) on 16 vCPUs."]}}